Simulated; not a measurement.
{"formula": "BaNbSbO6", "space_group": "P-31c", "property": "point defect", "of": {"defect": "Cr on Nb's site"}, "method": {"name": "HSE06 supercell at one k-point, with the atoms held where r²SCAN left them after a search in PBEsol, and corrected for its size", "program": "VASP 6.6.1, with our DFT code for the band gap and the permittivities, and pydefect 0.10.1 for the correction", "known_error": "Twelve levels of V to Ni in five semiconductors, none an oxide or halide, lay 0.2 eV too near the valence band on average and up to 0.75."}, "notes": ["Charges from +1 to −3 were calculated, in a supercell of 72 atoms whose images lie 10.7 Å apart. There, at one mean-value k-point, away from Γ, VASP relaxed 26 defect structures with PBEsol, and then, with r²SCAN, the best at each charge that the defect held. A relaxation stops, often at its first step in the second functional, once it is predicted to gain under 4 meV more in the first or 8 meV in the second, and that gain is counted. One that runs out of steps may have up to 50 meV left. The size correction (after Kumagai and Oba) uses a static permittivity of 12.2 to 15.5 by axis.", "Where Cr has a partly filled d or f shell, its levels are less sure, since its structures and spins come from semilocal functionals, and a hybrid too can misplace such a shell.", "Only the nearest neighbours are listed, so longer bonds may be left out.", "In such a compound of Nb, HSE06's gap may be too wide as well as too narrow, and the levels' depths err with it.", "The remaining notes are on the crystal's structure and ground state.", "In a wide-gap oxide of Ti, V, Nb, Ta, Mo or W, the gap in r²SCAN is typically 0 to 15% below the measured edge of absorption, by our tests."], "caution": "Some of these results are doubtful; see the notes after them.", "values": {"host_band_gap_eV": 4.21, "stable_charges": [1, 0, -1, -2], "transition_levels": [{"charges": "+1/0", "above_valence_band_eV": 0.78, "below_conduction_band_eV": 3.43}, {"charges": "0/-1", "above_valence_band_eV": 1.92, "below_conduction_band_eV": 2.29}, {"charges": "-1/-2", "above_valence_band_eV": 3.31, "below_conduction_band_eV": 0.9}]}, "structure": {"cell": {"a": 5.368, "c": 11.401}, "sites": [["Ba", "2b", 0, 0, 0], ["Nb", "2c", "1/3", "2/3", 0.25], ["Sb", "2d", "2/3", "1/3", 0.25], ["O", "12i", 0.0012, 0.393, 0.6523]], "relaxed_in": "r²SCAN", "starting_structure": "a calculated one from the Alexandria database"}, "ground_state": {"method": "r²SCAN", "program": "our DFT code", "energy_above_hull_meV_per_atom": 47, "magnetic_order": "none"}, "notes_on_the_results": {"notes": ["VASP then ran HSE06 on five of the defect's structures and on the perfect cell, with the atoms held. Those are the states that were stable in r²SCAN or might become so, with any other spin that lay lowest in PBEsol but that neither of the two could hold, and the hybrid hasn't tested any other charge. The valence-band top is the perfect cell's highest level, moved by r²SCAN's step from its k-point to the true top, and the gap of 4.2 eV is HSE06's by our DFT code. These values leave out spin–orbit coupling, which hardly changes the ground state's gap.", "As the Fermi level rises through the gap, the defect's charge goes from +1 to 0, then −1, then −2. (+1/0) lies 0.78 eV above the valence-band top and 3.43 eV below the conduction-band bottom. (0/−1) lies 1.92 eV above the valence-band top and 2.29 eV below the conduction-band bottom. (−1/−2) lies 3.31 eV above the valence-band top and 0.90 eV below the conduction-band bottom.", "Counting from the valence-band top, the study from r²SCAN's energies, in the same gap, has (+1/0) at 1.45 eV; (0/−1) at 2.48 eV; (−1/−2) at 3.71 eV.", "At a charge of +1, it has 6 O at 1.76 to 1.93 Å, where Nb had 6 O at 2.00 Å, and lies 0.3 Å off the site. At a charge of 0, with one unpaired electron and 82% of the atoms' spin on one Cr, it has 6 O at 1.88 Å, where Nb had 6 O at 2.00 Å. At a charge of −1, with two unpaired electrons and 92% of the atoms' spin on one Cr, it has 6 O at 1.87 to 1.99 Å, where Nb had 6 O at 2.00 Å. At a charge of −2, with three unpaired electrons and 97% of the atoms' spin on one Cr, it has 6 O at 2.00 Å, where Nb had 6 O at 2.00 Å.", "At a charge of +1, HSE06 leaves a force of 0.7 eV/Å, net of any in the perfect cell, on an atom, so that state might gain up to some tenths of an eV by relaxing."]}, "run_times": {"this_property": ["Our DFT code, r²SCAN single point (18 atoms, 48 k-points): 11 s on 4 vCPUs (AMD EPYC).", "Our DFT code, HSE06 single point (18 atoms, 32 k-points): 29 s on 16 vCPUs (AMD EPYC).", "Our DFT code, r²SCAN single point with band energies (18 atoms, 75 k-points, bands at 4 k-points): 9 s on 4 vCPUs (AMD EPYC).", "Our DFT code, r²SCAN DFPT Γ-point phonons, permittivity and Born charges with their ground state (18 atoms, 48 k-points, further k-points of its own for the field's response): 33 s on 16 vCPUs (AMD EPYC).", "pydefect, finite-size charge corrections, 29 runs: 2 to 3 s each on 4 vCPUs, summing to 66 s.", "Its runs, timed or not, include those on the perfect crystal, and the semilocal search for the defect's structures."]}}